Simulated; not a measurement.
{"formula": "La2Au", "space_group": "C2/m", "property": "plasma frequency and Fermi velocity", "method": {"name": "r²SCAN", "program": "The DFT code and BoltzTraP2 26.3.1", "known_error": "In our tests on 28 metals, its plasma frequencies missed the measured ones by 13% in the median and were mostly too high, most of all in the magnets Fe and FeSn, at 1.7 and 2.6 times the measured."}, "notes": ["BoltzTraP2 interpolated the bands from 2461 irreducible k-points. The sums over the Fermi surface are at 300 K, without spin–orbit coupling. The plasma frequency is Drude's, unscreened. All electrons are taken to have one mean free path λ, which isn't calculated. Correlations that make electrons heavier are left out."], "caution": "The crystal's structure or ground state is in some doubt; see the notes after the results.", "structure": {"cell": {"a": 12.135, "b": 3.973, "c": 8.974, "beta": 121.94}, "sites": [["La", "4i", 0.076, 0, 0.3528], ["La", "4i", 0.3418, 0, 0.9384], ["Au", "4i", 0.359, 0, 0.3411]], "relaxed_in": "r²SCAN", "starting_structure": "a calculated one from the Alexandria database"}, "values": {"plasma_frequency_eV": 3.06, "rms_fermi_velocity_1e5_m_per_s": 3.63, "resistivity_times_mean_free_path_1e-16_ohm_m2": 20.5, "lowest_plasma_frequency_eV": 2.74, "highest_plasma_frequency_eV": 3.31, "resistivity_times_mean_free_path_along_best_axis_1e-16_ohm_m2": 17.6, "resistivity_times_mean_free_path_along_worst_axis_1e-16_ohm_m2": 25.2}, "ground_state": {"method": "r²SCAN", "program": "dft", "energy_above_hull_meV_per_atom": 46, "magnetic_order": "none"}, "notes_on_the_results": {"notes": ["The plasma frequency is 3.31 eV at 11° from a, 3.11 along b and 2.74 at 11° from the normal to the ab plane, with a root mean square of 3.06. On their own k-mesh, these sums have 0.83 states per eV and atom at the Fermi level.", "The resistivity times λ is 17.6 × 10⁻¹⁶ Ω m² at 13° from a, 20.0 along b and 25.2 at 13° from the normal to the ab plane, with a harmonic mean of 20.5.", "The remaining notes are on the crystal's structure and ground state.", "The crystal lies 46 meV per atom above another structure of this formula, one from the Materials Project in space group Pnma."]}, "run_times": {"this_property": ["r²SCAN single point with band energies (6 atoms, 240 k-points, bands at 124 k-points): 51 s on 4 vCPUs (Intel Xeon).", "r²SCAN single point with band energies, 7 runs (6 atoms, 240 k-points): from 8 s (bands at 326 k-points) to 62 s (bands at 1,231 k-points) on 16 vCPUs, summing to 2.6 min.", "BoltzTraP2, band interpolation and Boltzmann transport, 4 runs (6 atoms, 6 bands): from 2 s (124 irreducible k-points) to 23 s (2,461 irreducible k-points) on 4 vCPUs (AMD EPYC), summing to 31 s.", "Together these used 47 vCPU-minutes."]}}